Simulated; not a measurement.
{"formula": "ErTc2", "space_group": "P6_3/mmc", "property": "orbital make-up of the electronic states", "method": {"name": "r²SCAN, with Löwdin's projections of the states", "program": "our DFT code", "known_error": "In our tests on 61 crystals, our DFT code and VASP agreed within 0.05 eV on a centre and 1 point on a share nine times in ten, but another choice of orbitals often changes a share by 10 to 60% of itself, and typically moves a centre by 0.1 eV, or by 0.3 for an early metal's d and 0.7 for a metal's p."}, "notes": ["Our DFT code projects the states on free atoms' orbitals, made orthogonal by Löwdin's method, and our own script averages over energy, so counts and shares are approximate.", "A shell's centre is the mean energy of the middle 80% of its filled states, over all its element's atoms, and its marks are the means around their 10% and 90% points. Its count includes its share of the bonds, so a formally empty shell has one too.", "Energies are from the Fermi level, and states are counted down to −12 eV, or −17 for Er 5d. A shell may have gaps between its marks, so its centre is a mean and needn't be a level. Weight in a distant band can pull a mark far out, and the centre too.", "Densities of states are of both spins, and are converged to about 5%, except beside narrow peaks and in dips. Those at the Fermi level are averaged over about 0.1 eV, so beside a steep edge they take in its tail.", "The rest of the states lies in shells that aren't named, such as most elements' outer s, or in no orbital, as between the atoms. Most metals' empty p shells aren't projected on, so their neighbours' counts and shares take in part of that weight.", "The d shell of Er is wide enough to take in part of the neighbours' states, so its weight in the filled states and at the Fermi level can be too high.", "The remaining notes are on the crystal's structure and ground state.", "Er is calculated as trivalent, with its 4f electrons held in the core, so their moment and levels are left out. Its PAW file is pslibrary's, regenerated with an added f projector that was set by agreement with VASP."], "values": {"filled_shells": {"Er 5d": {"electrons_per_atom": 2.2, "centre_eV": -2.12, "lower_mark_eV": -4.0, "upper_mark_eV": -0.5}, "Tc 4d": {"electrons_per_atom": 6.1, "centre_eV": -2.44, "lower_mark_eV": -4.2, "upper_mark_eV": -0.7}}, "states_at_the_fermi_level_per_eV_per_atom": 1.12, "mean_states_per_eV_per_atom_in_ranges_from_the_fermi_level": {"−1.5 to 0 eV": 1.03, "−0.3 to 0 eV": 0.75, "0 to 0.3 eV": 1.02, "0 to 1.5 eV": 0.91}, "shares_at_the_fermi_level_percent": {"Tc 4d": 77, "Er 5d": 14, "the rest": 8}, "states_at_the_fermi_level_per_eV_per_atom_of_its_element": {"Er 5d": 0.48, "Tc 4d": 1.29}}, "structure": {"cell": {"a": 5.314, "c": 8.801}, "sites": [["Er", "4f", "1/3", "2/3", 0.0629], ["Tc", "2a", 0, 0, 0], ["Tc", "6h", 0.8285, 0.657, 0.25]], "relaxed_in": "r²SCAN", "starting_structure": "a calculated one from the Materials Project"}, "ground_state": {"method": "r²SCAN", "program": "our DFT code", "energy_above_hull_meV_per_atom": 0, "magnetic_order_without_4f_moments": "none"}, "notes_on_the_results": {"notes": ["Within 1.5 eV of the Fermi level the density of states, per eV and atom and averaged over about 0.1 eV, is highest (1.35) at −1.25 eV. Within 1.5 eV of the Fermi level it is lowest (0.40) at the upper end of that range."]}, "run_times": {"this_property": ["Our DFT code, r²SCAN single point with density of states (12 atoms, 256 k-points, 1,568-point k-mesh for the density of states): 24 s on 16 vCPUs (AMD EPYC)."]}}